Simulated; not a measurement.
{"formula": "CrV2O5", "space_group": "Cc", "property": "magnetic ground state among collinear orders", "method": {"name": "r²SCAN+U (U = 1 eV on Cr and 1 eV on V)", "program": "dft", "known_error": "On oxides and halides with a U in our tests, it told rightly whether a magnet has a net moment or is an antiferromagnet in 158 of 184, missed measured ordered moments by 0.3 μB on average, and gave an order to 10 of 11 that really have none. Its competing phases and elements may have used any of our builds. Put on one zero, their energies agreed within 0.13 meV per atom in nine of ten, but about one magnetic run in fifty ended in another state."}, "notes": ["The moments are spins alone, and a site's is that within a sphere whose radius is about 0.4 of its atom's shortest bond.", "A label such as V1 counts that element's sites, in the structure's order.", "In our tests on oxides, the gap in r²SCAN with a U missed measured ones by 0.5 eV on average, and was about as often too wide as too narrow.", "With a U, an order of the d orbitals can distort a crystal far more than it really does."], "caution": "Some of these results are doubtful; see the notes after them.", "values": {"magnetic_order": "ferromagnetic", "kind_of_order_is_decided_in_this_method": true, "net_moment_μB_per_formula_unit": 6.0, "magnetisation_T": 0.86, "site_moments_μB": {"Cr": 2.43, "V1": 0.9, "V2": 1.43, "O3": -0.03, "O4": -0.1}, "list_of_orders": [{"order": "parallel spins", "energy_meV_per_magnetic_atom": 0}, {"order": "spins opposed in all of the V1–V2 pairs at 2.80 Å, all of the Cr–V2 pairs at 2.99 Å, all of the Cr–V1 pairs at 3.47 Å, all of the Cr–V2 pairs at 3.67 Å and all at 3.72 Å", "energy_meV_per_magnetic_atom": 8.1}, {"order": "spins opposed in none of the V1–V2 pairs at 2.80 Å, all of the Cr–V2 pairs at 2.99 Å, all of the Cr–V1 pairs at 3.47 Å, none of the Cr–V2 pairs at 3.67 Å and none at 3.72 Å", "energy_meV_per_magnetic_atom": 10.3}]}, "structure": {"cell": {"a": 10.005, "b": 5.05, "c": 6.926, "beta": 111.8}, "sites": [["Cr", "4a", 0, 0.0058, 0], ["V", "4a", 0.1311, 0.4931, 0.7244], ["V", "4a", 0.3659, 0.0012, 0.7731], ["O", "4a", 0.0001, 0.1999, 0.7453], ["O", "4a", 0.0776, 0.3398, 0.4437], ["O", "4a", 0.1855, 0.1605, 0.1575], ["O", "4a", 0.302, 0.3584, 0.8359], ["O", "4a", 0.4195, 0.1576, 0.5533]], "relaxed_in": "r²SCAN+U (U = 1 eV on Cr and 1 eV on V)", "starting_structure": "a calculated one from the Open Quantum Materials Database"}, "ground_state": {"method": "r²SCAN+U", "program": "dft", "energy_above_hull_meV_per_atom": 0}, "notes_on_the_results": {"notes": ["By their coarse meshes of k-points, the list's energies can be several meV off.", "The crystal's relaxation began in space group C2/c with 16 atoms in the primitive cell, and didn't keep that symmetry.", "This is the lowest state found from 23 collinear starts. The list's distances and energies, per Cr or V atom, are from rougher runs with fewer k-points, on the structure relaxed from parallel spins. With the two compared states relaxed and with the full k-points, the best other state lies 4.6 meV per Cr or V atom higher. The list leaves out further states, from +11.5 up.", "The electrons with a U may settle in several states, and this is the lowest that a search found in this cell. The orbitals with a U have less symmetry than the starting structure, and the atoms were free to follow. A run that starts from free atoms' orbitals, with high parallel spins, ends instead in a metal. That lies 2 meV per atom above the lowest state that a search of the orbitals finds, with both on a starting guess that a learned potential had relaxed and DFT hadn't."]}}